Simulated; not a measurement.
{"formula": "YFe3", "space_group": "R-3m", "property": "formation and cohesive energy", "units": {"formation energy": "eV per atom", "cohesive energy": "eV per atom"}, "notes": ["These energies are for 0 K, without zero-point motion, and without spin–orbit coupling unless their method names it.", "The starting structure is a calculated one from the Materials Project, with 12 atoms in the primitive cell.", "Each ground state has the lowest of a few collinear magnetic orders, which needn't be the real crystal's.", "A method without structure_from relaxed the crystal itself. Its time sums all of its runs on this crystal, with any search of magnetic orders. A method with structure_from starts from that ground state, whose runs its time leaves out, and so does one with relaxed_again_from, which then relaxes the crystal by its own method. Runs on elements and free atoms, which many crystals share, are mostly left out too. Machines differ, so like runs' times can differ severalfold. K-points are counted before symmetry."], "calculated": {"learned potentials": [{"method": "MACE-MPA-0 (a learned potential that was trained on PBE), at its own relaxed structure and not DFT's", "program": "UPET 0.3.1; MACE 0.3.16; ASE 3.30", "values": {"formation energy": -0.061}, "vCPU_hours": 0.4, "longest_run": "The learned potentials MACE-MPA-0, PET-MAD, PET-OMat and PET-OMATPES, relaxation in each (38 atoms): 38 s on 4 vCPUs (AMD EPYC)", "time_is_shared_with": ["PET-OMATPES", "PET-OMat"]}, {"method": "PET-OMat (a learned potential that was trained on PBE), at its own relaxed structure and not DFT's", "program": "UPET 0.3.1; MACE 0.3.16; ASE 3.30", "values": {"formation energy": -0.05}, "vCPU_hours": 0.4, "longest_run": "The learned potentials MACE-MPA-0, PET-MAD, PET-OMat and PET-OMATPES, relaxation in each (38 atoms): 38 s on 4 vCPUs (AMD EPYC)", "time_is_shared_with": ["PET-OMATPES", "MACE-MPA-0"]}, {"method": "PET-OMATPES (a learned potential that was trained on r²SCAN), at its own relaxed structure and not DFT's", "program": "UPET 0.3.1; MACE 0.3.16; ASE 3.30", "notes": ["In our tests against r²SCAN, PET-OMATPES's formation energies were typically 0.1 eV too high for each Fe (with a scatter of 0.15)."], "values": {"formation energy": 0.023}, "vCPU_hours": 0.4, "longest_run": "The learned potentials MACE-MPA-0, PET-MAD, PET-OMat and PET-OMATPES, relaxation in each (38 atoms): 38 s on 4 vCPUs (AMD EPYC)", "time_is_shared_with": ["PET-OMat", "MACE-MPA-0"]}], "the local density approximation": [{"method": "LDA", "program": "our DFT code", "notes": ["Its PAW files were made for PBE, and in tests two programs' LDA formation energies typically differed by 0.01 eV per atom, and by 0.02 in oxides."], "values": {"formation energy": 0.009}, "magnetic_order": "ferromagnetic", "vCPU_hours": 4.7, "longest_run": "Our DFT code, LDA single point, with its SCF unconverged (12 atoms, 196 k-points, spin-polarised, light settings): 5.6 min on 4 vCPUs (AMD EPYC)"}], "GGAs": [{"method": "BLYP", "program": "our DFT code", "values": {"formation energy": -0.125}, "magnetic_order": "ferromagnetic", "vCPU_hours": 4.1, "longest_run": "Our DFT code, BLYP single point (12 atoms, 196 k-points, spin-polarised, light settings): 7.2 min on 4 vCPUs (AMD EPYC)"}, {"method": "PBE", "program": "VASP 6.6.1", "values": {"formation energy": -0.066}, "magnetic_order": "ferromagnetic"}, {"method": "PBE", "program": "our DFT code", "values": {"formation energy": -0.066}, "magnetic_order": "ferromagnetic", "vCPU_hours": 1.1, "longest_run": "Our DFT code, PBE single point (12 atoms, 196 k-points, spin-polarised, light settings): 3.6 min on 4 vCPUs (AMD EPYC)"}, {"method": "PBEsol", "program": "our DFT code", "values": {"formation energy": -0.042}, "magnetic_order": "ferromagnetic", "vCPU_hours": 7.2, "longest_run": "Our DFT code, PBEsol single point (24 atoms, 256 k-points, spin-polarised): 8.3 min on 16 vCPUs (AMD EPYC)", "notes_on_the_results": {"notes": ["Its formation energy is from hcp Y (space group P6_3/mmc) and hcp Fe (space group P6_3/mmc, antiferromagnetic in PBEsol, unlike the real metal; PBEsol puts this form 37 meV per atom lower than bcc Fe)."]}}, {"method": "PBEsol", "program": "VASP 6.6.1", "values": {"formation energy": -0.043}, "magnetic_order": "ferromagnetic", "notes_on_the_results": {"notes": ["Its formation energy is from hcp Y (space group P6_3/mmc) and hcp Fe (space group P6_3/mmc, antiferromagnetic in PBEsol, unlike the real metal; PBEsol puts this form 36 meV per atom lower than bcc Fe)."]}}, {"method": "revPBE", "program": "our DFT code", "values": {"formation energy": -0.063}, "magnetic_order": "ferromagnetic", "vCPU_hours": 2.1, "longest_run": "Our DFT code, revPBE single point, with its SCF unconverged (12 atoms, 196 k-points, spin-polarised, light settings): 4.8 min on 4 vCPUs (AMD EPYC)"}, {"method": "RPBE", "program": "our DFT code", "values": {"formation energy": -0.064}, "magnetic_order": "ferromagnetic", "vCPU_hours": 2.4, "longest_run": "Our DFT code, RPBE single point, with its SCF unconverged (12 atoms, 196 k-points, spin-polarised, light settings): 5.2 min on 4 vCPUs (AMD EPYC)"}], "GGAs with dispersion forces": [{"method": "BEEF-vdW", "program": "VASP 6.6.1", "values": {"formation energy": -0.077}, "magnetic_order": "ferromagnetic"}, {"method": "PBE+D3", "program": "our DFT code", "values": {"formation energy": -0.079}, "magnetic_order": "ferromagnetic", "vCPU_hours": 2.6, "longest_run": "Our DFT code, PBE+D3 single point, with its SCF unconverged (12 atoms, 196 k-points, spin-polarised, light settings): 5.6 min on 4 vCPUs (AMD EPYC)"}, {"method": "rev-vdW-DF2", "program": "VASP 6.6.1", "values": {"formation energy": -0.087}, "magnetic_order": "ferromagnetic"}, {"method": "revPBE+D3", "program": "our DFT code", "values": {"formation energy": -0.075}, "magnetic_order": "ferromagnetic", "vCPU_hours": 2.1, "longest_run": "Our DFT code, revPBE+D3 single point, with its SCF unconverged (12 atoms, 196 k-points, spin-polarised, light settings): 5.5 min on 4 vCPUs (AMD EPYC)"}, {"method": "rVV10", "program": "VASP 6.6.1", "values": {"formation energy": -0.069}, "magnetic_order": "ferromagnetic"}, {"method": "vdW-DF-cx", "program": "VASP 6.6.1", "values": {"formation energy": -0.073}, "magnetic_order": "ferromagnetic"}, {"method": "vdW-DF2", "program": "VASP 6.6.1", "values": {"formation energy": -0.13}, "magnetic_order": "ferromagnetic"}, {"method": "vdW-DF3-opt2", "program": "VASP 6.6.1", "values": {"formation energy": -0.09}, "magnetic_order": "ferromagnetic"}, {"method": "BEEF-vdW, with its ensemble's spread", "program": "VASP 6.6.1", "relaxed_again_from": "r²SCAN", "magnetic_order_of_its_ground_state": "ferrimagnetic", "uncertainty_of_the_calculation": {"formation energy": 0.07}, "values": {"formation energy": -0.077}}], "meta-GGAs": [{"method": "LAK", "program": "VASP 6.6.1", "values": {"formation energy": 0.056}, "magnetic_order": "ferrimagnetic", "notes_on_the_results": {"notes": ["Its formation energy is from hcp Y (space group P6_3/mmc, ferromagnetic in LAK, unlike the real metal) and ferromagnetic bcc Fe (space group Im-3m)."]}}, {"method": "MS2", "program": "VASP 6.6.1", "notes": ["In our tests on magnetic metals, MS2's runs in VASP on one structure settled in states up to 0.17 eV per atom apart."], "values": {"formation energy": 0.058}, "magnetic_order": "ferromagnetic", "notes_on_the_results": {"notes": ["Its formation energy is from hcp Y (space group P6_3/mmc, ferromagnetic in MS2, unlike the real metal) and ferromagnetic bcc Fe (space group Im-3m)."]}}, {"method": "revTPSS", "program": "VASP 6.6.1", "notes": ["In our tests this functional took one or more elements, which it isn't run on, to energies that seem too low by over 0.1 eV per atom. A compound could do the same."], "values": {"formation energy": 0.006}, "magnetic_order": "ferromagnetic"}, {"method": "r²SCAN", "program": "our DFT code", "values": {"formation energy": 0.011, "cohesive energy": 4.52}, "magnetic_order": "ferrimagnetic", "vCPU_hours": 1.4, "H100_GPU_hours": 0.0021, "longest_run": "Our DFT code, r²SCAN single point (24 atoms, 100 k-points, spin-polarised, light settings): 2.3 min on 4 vCPUs (Intel Xeon 6975P-C)", "notes_on_the_results": {"notes": ["Its formation energy is from hcp Y (space group P6_3/mmc, ferromagnetic in r²SCAN, unlike the real metal; the moments lower it by about 40 meV per atom) and ferromagnetic bcc Fe (space group Im-3m)."]}}, {"method": "r²SCAN", "program": "VASP 6.6.1", "values": {"formation energy": 0.014, "cohesive energy": 4.52}, "magnetic_order": "ferrimagnetic", "notes_on_the_results": {"notes": ["Its formation energy is from hcp Y (space group P6_3/mmc, ferromagnetic in r²SCAN, unlike the real metal; the moments lower it by about 40 meV per atom) and ferromagnetic bcc Fe (space group Im-3m)."]}}, {"method": "r²SCAN", "program": "ABINIT 10.8.3", "values": {"formation energy": 0.01}, "magnetic_order": "ferrimagnetic", "notes_on_the_results": {"notes": ["Its formation energy is from hcp Y (space group P6_3/mmc, ferromagnetic in r²SCAN, unlike the real metal; the moments lower it by about 40 meV per atom) and ferromagnetic bcc Fe (space group Im-3m)."]}}, {"method": "r²SCAN+D3", "program": "our DFT code", "values": {"formation energy": 0.008}, "magnetic_order": "ferrimagnetic", "vCPU_hours": 1.5, "longest_run": "Our DFT code, r²SCAN+D3 single point (12 atoms, 196 k-points, spin-polarised, light settings): 29 s on 4 vCPUs (AMD EPYC)", "notes_on_the_results": {"notes": ["Its formation energy is from hcp Y (space group P6_3/mmc, ferromagnetic in r²SCAN+D3, unlike the real metal; the moments lower it by about 40 meV per atom) and ferromagnetic bcc Fe (space group Im-3m)."]}}, {"method": "r²SCAN+D4", "program": "our DFT code", "values": {"formation energy": 0.017}, "magnetic_order": "ferrimagnetic", "vCPU_hours": 2.0, "longest_run": "Our DFT code, r²SCAN+D4 single point (24 atoms, 128 k-points, spin-polarised, light settings): 72 s on 16 vCPUs (Intel Xeon)", "notes_on_the_results": {"notes": ["Its formation energy is from hcp Y (space group P6_3/mmc, ferromagnetic in r²SCAN+D4, unlike the real metal; the moments lower it by about 40 meV per atom) and ferromagnetic bcc Fe (space group Im-3m)."]}}, {"method": "r²SCAN+rVV10", "program": "our DFT code", "values": {"formation energy": 0.015, "cohesive energy": 4.76}, "magnetic_order": "ferrimagnetic", "vCPU_hours": 2.2, "longest_run": "Our DFT code, r²SCAN+rVV10 relaxation (12 atoms, 196 k-points, spin-polarised, 3 steps): 46 s on 16 vCPUs (AMD EPYC)", "notes_on_the_results": {"notes": ["Its formation energy is from hcp Y (space group P6_3/mmc, ferromagnetic in r²SCAN+rVV10, unlike the real metal; the moments lower it by about 40 meV per atom) and ferromagnetic bcc Fe (space group Im-3m)."]}}], "hybrid functionals": [{"method": "B3LYP", "program": "our DFT code", "values": {"formation energy": -0.011}, "magnetic_order": "ferrimagnetic", "vCPU_hours": 15, "H100_GPU_hours": 0.0021, "longest_run": "Our DFT code, B3LYP single point (12 atoms, 64 k-points, spin-polarised): 16 min on 16 vCPUs (Intel Xeon)", "notes_on_the_results": {"notes": ["Its formation energy is from hcp Y (space group P6_3/mmc, antiferromagnetic in the lowest state that our search found in B3LYP, unlike the real metal) and ferromagnetic bcc Fe (space group Im-3m)."]}}, {"method": "HSE06", "program": "our DFT code", "values": {"formation energy": 0.042}, "magnetic_order": "ferrimagnetic", "vCPU_hours": 7.0, "H100_GPU_hours": 0.0021, "longest_run": "Our DFT code, HSE06 relaxation (12 atoms, 64 k-points, spin-polarised, 6 steps): 8.1 min on 16 vCPUs (AMD EPYC)", "notes_on_the_results": {"notes": ["Its formation energy is from hcp Y (space group P6_3/mmc, ferromagnetic in the lowest state that our search found in HSE06, unlike the real metal; the moments lower it by about 50 meV per atom) and ferromagnetic bcc Fe (space group Im-3m)."]}}, {"method": "HSE06+D3", "program": "our DFT code", "values": {"formation energy": 0.034}, "magnetic_order": "ferrimagnetic", "vCPU_hours": 10, "longest_run": "Our DFT code, HSE06+D3 relaxation (12 atoms, 64 k-points, spin-polarised, 6 steps): 11 min on 16 vCPUs (AMD EPYC)", "notes_on_the_results": {"notes": ["Its formation energy is from hcp Y (space group P6_3/mmc, antiferromagnetic in the lowest state that our search found in HSE06+D3, unlike the real metal) and ferromagnetic bcc Fe (space group Im-3m)."]}}, {"method": "HSEsol", "program": "our DFT code", "values": {"formation energy": 0.061}, "magnetic_order": "ferrimagnetic", "vCPU_hours": 7.0, "H100_GPU_hours": 0.0021, "longest_run": "Our DFT code, HSEsol relaxation (12 atoms, 64 k-points, spin-polarised, 5 steps): 6.1 min on 16 vCPUs (AMD EPYC)", "notes_on_the_results": {"notes": ["Its formation energy is from hcp Y (space group P6_3/mmc, ferromagnetic in the lowest state that our search found in HSEsol, unlike the real metal) and ferromagnetic bcc Fe (space group Im-3m)."]}}, {"method": "r²SCAN0", "program": "our DFT code", "values": {"formation energy": 0.026}, "magnetic_order": "ferrimagnetic", "vCPU_hours": 25, "H100_GPU_hours": 0.0021, "longest_run": "Our DFT code, r²SCAN0 relaxation (12 atoms, 64 k-points, spin-polarised, 9 steps): 28 min on 16 vCPUs (AMD EPYC)", "notes_on_the_results": {"notes": ["Its formation energy is from hcp Y (space group P6_3/mmc, antiferromagnetic in the lowest state that our search found in r²SCAN0, unlike the real metal) and ferromagnetic bcc Fe (space group Im-3m)."]}}, {"method": "r²SCANh", "program": "our DFT code", "values": {"formation energy": 0.053}, "magnetic_order": "ferrimagnetic", "vCPU_hours": 11, "H100_GPU_hours": 0.0021, "longest_run": "Our DFT code, r²SCANh relaxation (12 atoms, 64 k-points, spin-polarised, 6 steps): 10 min on 16 vCPUs (AMD EPYC)", "notes_on_the_results": {"notes": ["Its formation energy is from hcp Y (space group P6_3/mmc, ferromagnetic in the lowest state that our search found in r²SCANh, unlike the real metal; the moments lower it by about 75 meV per atom) and ferromagnetic bcc Fe (space group Im-3m)."]}}], "the RPA": [{"method": "RPA", "program": "VASP 6.6.1", "structure_from": "r²SCAN", "magnetic_order_of_its_ground_state": "ferrimagnetic", "uncertainty_of_the_calculation": {"formation energy": 0.06, "cohesive energy": 0.46}, "notes": ["In our two tests on magnetic alloys the RPA was no surer than r²SCAN.", "The RPA's orbitals, r²SCAN's and not PBEsol's, were chosen here partly because they matched measured energies and volumes slightly better, in tests that may have included this crystal."], "values": {"formation energy": -0.08, "cohesive energy": 4.32}}]}, "without_a_value": [{"methods": ["PBE0 in our DFT code"], "why": "It gave no result. The electrons did not reach self-consistency."}, {"methods": ["AM05 in VASP"], "why": "Our set-up doesn't run it."}, {"methods": ["optB86b-vdW in VASP"], "why": "It ran, and gave no value of this that we count. Its report says: Elemental Fe couldn't be calculated in optB86b-vdW, so there is no formation energy."}, {"methods": ["optB88-vdW in VASP"], "why": "Our set-up doesn't run it."}, {"methods": ["PBE+U in our DFT code"], "why": "Our set-up doesn't run it: PBE+U's Hubbard U and elements' energies were fitted to oxides, and don't hold in an alloy."}, {"methods": ["SCAN in VASP"], "why": "Our set-up doesn't run it."}, {"methods": ["r²SCAN-L in VASP"], "why": "Our set-up doesn't run it."}, {"methods": ["OFR2 in VASP"], "why": "Our set-up doesn't run it."}, {"methods": ["AFQMC on cohesion, on r²SCAN in our DFT code"], "why": "Our set-up doesn't run it: As it's set up here, AFQMC walks closed shells at one k-point, so it takes only an insulator without moments, and this crystal isn't one."}, {"methods": ["diffusion Monte Carlo on cohesion, on r²SCAN in our DFT code"], "why": "Our set-up doesn't run it: As it's set up here, diffusion Monte Carlo takes only an insulator without moments, and this crystal isn't one."}]}